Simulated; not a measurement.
{"formula": "Ba2LaSbO6", "space_group": "C2/m", "property": "Mössbauer parameters", "of": {"nucleus": "121Sb"}, "method": {"name": "r²SCAN", "program": "dft", "known_error": "In our tests its isomer shifts missed 16 measured ones by 0.5 mm/s on average, and its quadrupole couplings missed 83 measured ones of various elements, three of them Sb's, by 10% in the median."}, "notes": ["The parameters are for atoms at rest. Velocities are for the γ ray of 37.13 keV. The coupling is eQVzz, for the ground level's tabulated quadrupole moment Q of −543 mb (Stone, IAEA, INDC(NDS)-0833, 2021).", "The isomer shift is against InSb, from the density at the nucleus by a straight line that is fitted to the measured shifts of 16 sites. In our tests that line put InSb itself at +0.47 mm/s, and not at zero. How well it ranks similar crystals hasn't been tested.", "Spin–orbit coupling is left out, which can move the gradients at and beside Sb. In our tests it moved some heavy elements' by next to nothing, and Bi's in Bi₂Se₃ by over half.", "The remaining notes are on the crystal's structure and ground state.", "The gap in r²SCAN is typically 20 to 30% too narrow, by our tests."], "values": {"sites": {"Sb": {"isomer_shift_mm_per_s": 8.02, "quadrupole_coupling_mm_per_s": 0.12, "Vzz_1e21_V_per_m2": -0.28, "asymmetry": 0.73, "Vzz_axis": "at 54° to its shortest bond (to O)"}}}, "structure": {"cell": {"a": 10.554, "b": 6.095, "c": 6.152, "beta": 125.24}, "sites": [["Ba", "4i", 0.2481, 0, 0.7441], ["La", "2a", 0, 0, 0], ["Sb", "2d", 0, 0.5, 0.5], ["O", "4i", 0.2721, 0, 0.2139], ["O", "8j", 0.0312, 0.2689, 0.3045]], "relaxed_in": "r²SCAN", "starting_structure": "a calculated one from the Materials Project"}, "ground_state": {"method": "r²SCAN", "program": "dft", "energy_above_hull_meV_per_atom": 0, "magnetic_order": "none"}, "notes_on_the_results": {"notes": ["By Löwdin's projections, Sb's valence shell holds 0.97 s and 1.81 p electrons, of which the p orbital along the axis of Vzz holds 0.60 electrons, and the two across it 0.60 each on average. These counts move charge from anions to cations, so they compare only between sites with like neighbours, and to about 0.03 electron. In our tests an imbalance of under 0.2 electron followed the gradient poorly. In a few test crystals an s electron was worth about −19 mm/s of shift, and a p electron +1.", "The remaining notes are on the crystal's structure and ground state.", "The crystal's relaxation began in space group P2_1/c with 20 atoms in the primitive cell, and ended within 0.03 Å of the higher symmetry of space group C2/m."]}, "run_times": {"this_property": ["r²SCAN single point with electric field gradients (10 atoms, 6×6×6 k-mesh): 16 s on 4 vCPUs (AMD EPYC).", "r²SCAN single point (10 atoms, 6×6×6 k-mesh): 18 s on 4 vCPUs (AMD EPYC).", "Together these used 2.3 vCPU-minutes."]}}